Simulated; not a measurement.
{"material": "amorphous SiO₂/largely crystalline HfO₂ with an oxide layer of 50% Sr and 50% Zr", "family": "dipole layers between amorphous silica and largely crystalline hafnia", "design": {"dopant": "Zr", "codopant": "Sr", "share": 50}, "added_cations_1e14_per_cm2": {"Sr": 3.63, "Zr": 3.63}, "method": "Learned potentials made this structure. NEP89 quenched the two films, and PET-MAD relaxed them, and then, with every mass set to 25 u, melted the middle of the stack at 5000 K, held it at 3200 K for 4.5 ps, cooled it to 1400 K in 9 ps and then to 100 K, and relaxed it. r²SCAN at 500 eV (PAW, Γ point, dipole correction) then relaxed it for up to 12 steps, towards 0.12 eV/Å. Atoms tagged 0 stayed where the potentials put them, and those tagged 2 moved as one body. The undoped stacks' and crystalline oxides' values were calculated beforehand in the DFT code, with the same PAW files. A threshold shift is the vacuum step of a blank, which is the same stack with a layer of HfO₂, less this stack's.", "check_against_measurements": "This method missed its check: for six elements, differences between mean shifts were 0.32 V off, where 0.25 was allowed and predicting no change gives 0.44. That supports a large change's direction, and not its size. The other quantities are unchecked. Measured with Sr alone, in other stacks: the most negative of five caps of unknown dose (Kirsch et al., Applied Physics Letters, 2008), whose shifts were 0.25 to 0.6 V in size (Sivasubramani et al., VLSI Symposium 2007). No measured shift was compared for Zr.", "limits": "There is no silicon channel, gate metal or fixed charge, and the layer was put at the interface by hand. The potentials have no explicit long-range electrostatics. PET-MAD's energies favour large dipoles more than r²SCAN's do, so it probably exaggerates differences between layers. The slab's free faces can set its gap. The melt's height is fixed by an assumed volume for each oxide, which the added thickness mostly repeats.", "note": "This is one small glass. Its step scatters from glass to glass by 0.6 to 1.2 V, depending on the layer, so only the mean of many is a prediction. A state's shares are as the DFT code divides it among the atoms, and another division would give other shares.", "zero_of_the_shifts": "The blank only adds HfO₂ to HfO₂, which should shift nothing, yet its vacuum step lies 0.26 ± 0.05 V from that of the stack with no layer, for an unknown cause. So the zero of these shifts is unsure by about that much, and those from the blank were mostly more negative than the measured ones.", "threshold_shift_of_all_cells_V": {"mean": -0.602, "standard_error": 0.078, "cells": 128, "mean_from_the_stack_with_no_layer": -0.338}, "r2SCAN": {"vacuum_step_hafnia_less_silica_eV": -1.271, "slab_gap_eV": 4.251, "highest_filled_state_shares": {"O": 0.96, "Si": 0.01, "Hf": 0.01, "Zr": 0.01, "Sr": 0.0}, "lowest_empty_state_shares": {"O": 0.39, "Si": 0.0, "Hf": 0.61, "Zr": 0.0, "Sr": 0.0}, "threshold_shift_V": -0.374, "largest_force_left_eV_per_angstrom": 0.102, "dopants": {"Sr": {"effective_coordination_number": 5.06, "oxygen_bond_angstrom": 2.52, "share_of_its_oxygens_on_Si": 0.6, "share_of_its_oxygens_on_Hf": 0.45}, "Zr": {"effective_coordination_number": 5.44, "oxygen_bond_angstrom": 2.08, "share_of_its_oxygens_on_Si": 0.44, "share_of_its_oxygens_on_Hf": 0.5}}, "Si_O_Si_bridges": 42, "oxygens_on_one_Si": 13, "O_O_bonds": 0}, "structure_from_the_learned_potentials": {"cell_angstrom": [10.5, 10.5, 29.0], "elements": "O O O O O O Si Si Si O O O Si O Si Si Si Si O O O O O Si O O O Si O O Si O O O Si O O O Si O O Si O O O O O Si Si O Si O O O O O Si O O Si O Si O Si Si Si O O Si O O O O Hf Hf O Hf Hf O O Hf O O O Hf O O O O O O O Hf O Hf O O O O O Hf Hf O O O Hf Hf Hf O Hf O Hf O O O Hf O Hf O O O O O Hf O O O O O Hf O O Hf O Hf O O O Hf O O Hf Hf O Zr O Sr O Sr Sr Sr Zr O Zr O O O Zr O O O O O O", "tags": "11001100000011010001100001110101101101101100000100001011100001010101011112222112122221212122212121222122211211112112121221211112221211111111221211111111111111111111", "positions_angstrom": [[8.282, 4.009, 11.61], [3.45, 5.557, 10.717], [2.245, 6.961, 5.878], [9.739, 0.756, 5.091], [1.104, 1.184, 11.042], [6.615, 10.254, 10.422], [4.377, 3.445, 6.659], [8.325, 4.834, 6.439], [2.793, 5.748, 6.806], [3.972, 4.904, 6.027], [1.731, 2.239, 8.729], [9.006, 8.667, 5.419], [3.94, 9.389, 11.078], [2.456, 9.489, 11.713], [6.05, 4.673, 8.667], [6.4, 0.216, 12.1], [5.438, 9.182, 6.495], [8.047, 7.608, 6.216], [8.058, 1.578, 6.862], [2.846, 3.126, 11.112], [4.045, 7.984, 10.284], [2.16, 9.079, 7.628], [0.265, 2.458, 6.668], [9.608, 6.411, 8.45], [4.755, 3.789, 8.219], [6.934, 3.715, 9.59], [0.381, 3.282, 15.129], [1.03, 10.035, 11.195], [3.973, 8.956, 5.82], [6.888, 1.853, 11.557], [6.451, 1.424, 6.739], [5.676, 0.98, 13.486], [3.51, 4.648, 13.299], [10.213, 9.863, 7.298], [9.706, 4.76, 11.175], [0.195, 3.536, 10.589], [1.187, 9.284, 5.22], [5.614, 6.068, 9.33], [2.062, 9.434, 15.45], [9.506, 5.06, 7.552], [9.505, 5.893, 10.004], [3.779, 4.329, 11.753], [5.422, 9.258, 8.138], [1.712, 4.614, 7.278], [3.032, 2.526, 6.545], [6.487, 8.022, 6.089], [5.645, 2.652, 6.027], [4.069, 6.545, 9.584], [9.346, 2.083, 6.001], [3.34, 6.514, 8.118], [2.411, 8.58, 6.092], [6.914, 4.845, 7.286], [7.735, 10.113, 12.835], [8.411, 7.38, 7.825], [0.642, 9.486, 9.735], [10.3, 9.753, 12.142], [1.537, 2.583, 10.326], [0.404, 7.352, 8.221], [8.251, 6.157, 5.502], [1.647, 2.975, 7.3], [6.047, 0.08, 5.936], [9.57, 2.331, 15.112], [5.942, 1.275, 8.272], [6.807, 3.402, 11.164], [10.173, 9.781, 5.677], [5.583, 10.489, 9.2], [8.738, 3.546, 5.518], [4.138, 0.092, 9.986], [0.667, 8.96, 8.242], [0.818, 9.142, 14.532], [8.907, 1.819, 16.524], [2.029, 8.383, 16.73], [7.203, 4.489, 18.287], [2.021, 4.418, 22.377], [9.018, 4.412, 22.383], [0.269, 0.276, 22.085], [0.275, 7.001, 23.478], [7.257, 3.158, 19.815], [5.778, 1.816, 19.555], [7.272, 5.527, 22.098], [9.052, 5.603, 18.465], [7.272, 0.278, 22.092], [5.524, 5.858, 23.909], [0.254, 2.998, 21.894], [3.771, 1.748, 23.478], [5.524, 9.439, 20.254], [2.019, 0.608, 23.895], [8.991, 9.527, 20.247], [5.518, 3.046, 23.862], [2.043, 3.738, 20.148], [2.03, 8.301, 23.841], [3.788, 8.25, 21.89], [0.266, 1.75, 23.477], [0.067, 9.467, 18.184], [3.779, 7.004, 23.477], [9.752, 1.031, 14.193], [9.025, 8.299, 23.855], [5.454, 0.772, 16.494], [2.025, 5.862, 23.901], [2.013, 3.048, 23.844], [5.525, 9.663, 22.373], [0.167, 2.994, 19.592], [9.021, 0.603, 23.903], [3.774, 0.278, 22.083], [5.529, 8.3, 23.853], [7.34, 8.28, 19.699], [1.976, 10.365, 18.21], [5.524, 4.412, 22.386], [0.662, 1.346, 18.604], [5.083, 5.58, 17.892], [8.681, 1.845, 19.228], [5.252, 10.159, 14.846], [5.516, 0.603, 23.901], [0.04, 4.233, 18.115], [3.587, 5.707, 16.405], [7.268, 1.75, 23.485], [3.394, 1.172, 18.95], [9.02, 9.662, 22.376], [8.682, 9.479, 16.009], [9.028, 5.856, 23.907], [3.779, 2.999, 21.897], [8.97, 7.311, 14.328], [3.776, 5.525, 22.093], [5.325, 0.23, 18.451], [4.394, 3.688, 17.848], [5.44, 4.266, 20.289], [8.88, 5.65, 16.349], [9.012, 3.046, 23.861], [7.267, 2.996, 21.9], [2.023, 9.667, 22.37], [10.271, 5.276, 12.573], [0.271, 5.524, 22.092], [3.945, 8.052, 19.778], [6.193, 8.46, 15.005], [0.005, 8.222, 19.813], [9.031, 4.244, 20.252], [0.37, 6.743, 18.522], [7.23, 9.972, 18.352], [3.897, 2.997, 19.686], [1.141, 5.779, 15.42], [0.269, 8.249, 21.892], [7.277, 7.003, 23.484], [9.054, 0.286, 17.869], [7.278, 8.248, 21.895], [1.851, 6.472, 17.159], [8.535, 3.474, 14.5], [2.654, 3.602, 15.384], [5.411, 4.04, 11.673], [9.25, 1.514, 11.929], [6.826, 3.27, 16.158], [4.434, 6.769, 14.415], [9.386, 9.412, 14.035], [3.922, 9.281, 18.201], [9.906, 5.251, 14.611], [8.904, 6.93, 20.135], [3.256, 6.444, 18.811], [3.493, 9.204, 14.704], [7.747, 7.478, 15.97], [5.075, 9.516, 12.242], [5.696, 7.034, 19.312], [8.024, 7.449, 17.955], [1.994, 9.085, 20.073], [6.133, 6.006, 16.23], [2.127, 0.363, 16.246]]}, "structure_after_r2SCAN": {"cell_angstrom": [10.5, 10.5, 29.0], "elements": "O O O O O O Si Si Si O O O Si O Si Si Si Si O O O O O Si O O O Si O O Si O O O Si O O O Si O O Si O O O O O Si Si O Si O O O O O Si O O Si O Si O Si Si Si O O Si O O O O Hf Hf O Hf Hf O O Hf O O O Hf O O O O O O O Hf O Hf O O O O O Hf Hf O O O Hf Hf Hf O Hf O Hf O O O Hf O Hf O O O O O Hf O O O O O Hf O O Hf O Hf O O O Hf O O Hf Hf O Zr O Sr O Sr Sr Sr Zr O Zr O O O Zr O O O O O O", "tags": "11001100000011010001100001110101101101101100000100001011100001010101011112222112122221212122212121222122211211112112121221211112221211111111221211111111111111111111", "positions_angstrom": [[8.294, 4.022, 11.564], [3.423, 5.55, 10.684], [2.245, 6.961, 5.878], [9.739, 0.756, 5.091], [1.105, 1.197, 11.042], [6.544, 10.291, 10.409], [4.377, 3.445, 6.659], [8.325, 4.834, 6.439], [2.793, 5.748, 6.806], [3.972, 4.904, 6.027], [1.731, 2.239, 8.729], [9.006, 8.667, 5.419], [3.872, 9.395, 11.048], [2.393, 9.474, 11.697], [6.05, 4.673, 8.667], [6.288, 0.298, 12.048], [5.438, 9.182, 6.495], [8.047, 7.608, 6.216], [8.058, 1.578, 6.862], [2.867, 3.114, 11.098], [4.014, 7.985, 10.276], [2.16, 9.079, 7.628], [0.265, 2.458, 6.668], [9.608, 6.411, 8.45], [4.755, 3.789, 8.219], [6.94, 3.723, 9.574], [0.188, 3.389, 15.041], [0.981, 10.051, 11.182], [3.973, 8.956, 5.82], [6.835, 1.898, 11.496], [6.451, 1.424, 6.739], [5.489, 1.106, 13.334], [3.469, 4.676, 13.265], [10.213, 9.863, 7.298], [9.713, 4.776, 11.148], [0.214, 3.557, 10.57], [1.187, 9.284, 5.22], [5.61, 6.069, 9.33], [1.862, 9.58, 15.316], [9.506, 5.06, 7.552], [9.491, 5.906, 9.988], [3.77, 4.34, 11.734], [5.422, 9.258, 8.138], [1.712, 4.614, 7.278], [3.032, 2.526, 6.545], [6.487, 8.022, 6.089], [5.645, 2.652, 6.027], [4.065, 6.546, 9.578], [9.346, 2.083, 6.001], [3.34, 6.514, 8.118], [2.411, 8.58, 6.092], [6.914, 4.845, 7.286], [7.598, 10.187, 12.791], [8.411, 7.38, 7.825], [0.652, 9.525, 9.705], [10.171, 9.786, 12.015], [1.548, 2.588, 10.326], [0.404, 7.352, 8.221], [8.251, 6.157, 5.502], [1.647, 2.975, 7.3], [6.047, 0.08, 5.936], [9.384, 2.44, 14.934], [5.942, 1.275, 8.272], [6.798, 3.45, 11.153], [10.173, 9.781, 5.677], [5.529, 10.5, 9.182], [8.738, 3.546, 5.518], [4.071, 0.092, 9.944], [0.667, 8.96, 8.242], [0.665, 9.241, 14.357], [8.649, 1.921, 16.31], [1.753, 8.548, 16.605], [6.883, 4.635, 18.086], [1.7, 4.567, 22.169], [8.697, 4.561, 22.175], [-0.052, 0.425, 21.877], [-0.047, 7.15, 23.27], [6.938, 3.309, 19.611], [5.459, 1.983, 19.364], [6.951, 5.676, 21.89], [8.77, 5.747, 18.302], [6.951, 0.427, 21.884], [5.202, 6.007, 23.701], [-0.068, 3.147, 21.686], [3.449, 1.897, 23.27], [5.221, 9.598, 20.055], [1.698, 0.757, 23.687], [8.685, 9.694, 20.039], [5.197, 3.195, 23.654], [1.721, 3.887, 19.954], [1.708, 8.45, 23.633], [3.467, 8.399, 21.682], [-0.056, 1.899, 23.269], [-0.227, 9.605, 17.99], [3.458, 7.152, 23.27], [9.599, 1.156, 13.999], [8.704, 8.448, 23.647], [5.197, 0.965, 16.316], [1.704, 6.01, 23.693], [1.692, 3.197, 23.636], [5.203, 9.812, 22.166], [-0.153, 3.129, 19.4], [8.7, 0.752, 23.695], [3.452, 0.427, 21.875], [5.208, 8.449, 23.645], [7.035, 8.443, 19.493], [1.679, 10.516, 18.04], [5.203, 4.561, 22.178], [0.355, 1.487, 18.422], [4.826, 5.714, 17.721], [8.361, 2.011, 19.01], [5.067, 10.291, 14.71], [5.194, 0.752, 23.693], [-0.265, 4.363, 17.935], [3.356, 5.914, 16.25], [6.947, 1.898, 23.277], [3.092, 1.318, 18.777], [8.699, 9.811, 22.168], [8.463, 9.586, 15.843], [8.706, 6.005, 23.699], [3.457, 3.148, 21.689], [8.774, 7.406, 14.179], [3.455, 5.674, 21.885], [5.025, 0.395, 18.256], [4.033, 3.839, 17.645], [5.118, 4.438, 20.069], [8.616, 5.754, 16.199], [8.69, 3.195, 23.653], [6.945, 3.145, 21.692], [1.701, 9.816, 22.162], [10.261, 5.359, 12.514], [-0.051, 5.673, 21.884], [3.65, 8.214, 19.572], [5.965, 8.584, 14.903], [-0.304, 8.374, 19.611], [8.71, 4.399, 20.052], [0.085, 6.874, 18.362], [6.926, 10.121, 18.15], [3.573, 3.15, 19.485], [0.932, 5.885, 15.315], [-0.053, 8.398, 21.684], [6.955, 7.152, 23.276], [8.765, 0.42, 17.689], [6.957, 8.396, 21.687], [1.601, 6.631, 17.028], [8.368, 3.605, 14.323], [2.475, 3.7, 15.349], [5.414, 4.112, 11.659], [9.178, 1.486, 11.695], [6.609, 3.467, 15.902], [4.214, 6.903, 14.265], [9.224, 9.498, 13.931], [3.643, 9.437, 18.0], [9.717, 5.351, 14.505], [8.593, 7.088, 19.961], [2.98, 6.576, 18.662], [3.308, 9.357, 14.612], [7.512, 7.574, 15.796], [4.993, 9.547, 12.214], [5.407, 7.216, 19.075], [7.769, 7.605, 17.774], [1.694, 9.237, 19.87], [5.899, 6.104, 16.031], [1.863, 0.523, 16.08]]}, "run_times": ["melt and quench of 2 cells with the learned potential PET-MAD, 64 runs (164 atoms): 3,184 to 4,962 s each on 4 vCPUs (AMD EPYC, Intel Xeon).", "r²SCAN relaxation, 128 runs (164 atoms): 120 to 1,260 s each on 16 vCPUs (AMD EPYC, Intel Xeon).", "HSE06 single point, 4 runs (164 atoms): 461 to 1,024 s each on 16 vCPUs (AMD EPYC, Intel Xeon)."]}